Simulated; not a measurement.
{"formula": "BaB2C2", "space_group": "I4/mcm", "property": "Bader charges", "method": {"name": "r²SCAN, with Bader's analysis of the density", "program": "our DFT code", "known_error": "In our tests on over 100 crystals, our DFT code's and VASP's mean charges of an element differed by 0.01 e in the median, and by about 0.3 e at most, in perchlorates, where our DFT code's match a calculation with all the electrons."}, "notes": ["A Bader charge is not an oxidation state: in a salt it's usually smaller, and in an alloy it also counts how the atoms share the space.", "Our own script averages the atoms' charges, and gives any maximum of the density on a bond between two like atoms of a non-metal or metalloid to those atoms."], "caution": "The crystal's structure or ground state is in some doubt; see the notes after the results.", "structure": {"cell": {"a": 5.424, "c": 9.043}, "sites": [["Ba", "4a", 0, 0, 0.25], ["B", "8h", 0.1403, 0.6403, 0], ["C", "8h", 0.3425, 0.8425, 0]], "relaxed_in": "r²SCAN", "starting_structure": "a calculated one from the Open Quantum Materials Database"}, "values": {"mean_charges_e": {"Ba": 1.38, "B": 1.81, "C": -2.5}, "mean_basin_volumes_Å3": {"Ba": 24.4, "B": 3.7, "C": 17.4}}, "ground_state": {"method": "r²SCAN", "program": "our DFT code", "energy_above_hull_meV_per_atom": 29, "magnetic_order": "none"}, "notes_on_the_results": {"notes": ["The remaining notes are on the crystal's structure and ground state.", "In r²SCAN, a gap as narrow as this crystal's is often half the real one, or less."]}, "run_times": {"this_property": ["Our DFT code, r²SCAN single point with Bader charges (10 atoms, 288 k-points): 18 s on 4 vCPUs (AMD EPYC)."]}}